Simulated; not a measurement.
{"formula": "CdIn2Se4", "space_group": "I-42m", "property": "second-order optical susceptibility", "method": {"name": "r²SCAN perturbation theory to third order, for the electrons at low frequency with the ions held, on the structure from r²SCAN+rVV10", "program": "The DFT code, with our own scripts for the figures over directions", "known_error": "In our tests on CdTe, ZnGeP₂, GaAs and ZnO, whose gaps in r²SCAN are under 1.5 eV, the largest entries were 1.2, 1.2, 1.35 and 3.2 times those measured with infrared light (ZnO's by Zu et al., arXiv:2304.14532), and a smaller entry was far rougher."}, "notes": ["The response has local fields but no excitons, and keeps r²SCAN's own gap, which is about 1.2 eV on its k-mesh, though a mesh can miss the band edges.", "d is half of χ⁽²⁾, in Voigt's notation with x, y and z along a, b and c. Symmetry, and Kleinman's at low frequency, gives the entries that aren't listed, and all change sign in the inverted crystal.", "A powder's d is Kurtz and Perry's root mean square over orientations, which ignores phase matching. The largest d is a size, without its sign.", "A direction in square brackets is a lattice vector's.", "The remaining notes are on the crystal's structure and ground state.", "The gap in r²SCAN+rVV10 is typically 20 to 30% too narrow, by our tests."], "structure": {"cell": {"a": 5.789, "c": 11.852}, "sites": [["Cd", "2a", 0, 0, 0], ["In", "4d", 0, 0.5, 0.25], ["Se", "8i", 0.2226, 0.2226, 0.3845]], "relaxed_in": "r²SCAN+rVV10", "starting_structure": "a calculated one from the Materials Project"}, "values": {"powder_d_pm_per_V": 34.3, "largest_d_with_pump_and_harmonic_polarised_alike_pm_per_V": 46.8, "light_polarised_for_that_d": "along [221]", "d_pm_per_V": {"d14": -40.6}, "refractive_indices_for_light_polarised": {"across c": 2.62, "along c": 2.582}, "miller_ratio_pm_per_V": 0.176}, "ground_state": {"method": "r²SCAN+rVV10", "program": "dft", "energy_above_hull_meV_per_atom": 0, "magnetic_order": "none"}, "notes_on_the_results": {"notes": ["Miller's ratio is the powder's d over the cube of the mean linear susceptibility. The run bounds its own numerical error at 0.01 pm/V in an entry of d."]}, "run_times": {"this_property": ["r²SCAN DFPT Raman tensors and χ⁽²⁾ with their ground state (7 atoms, 4×4×4 k-mesh, 8×8×8 k-mesh for the density and further k-points of its own for the field's response): 3.7 min on 16 vCPUs (AMD EPYC)."]}}